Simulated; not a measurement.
{"formula": "Zr5Pt2.25Ir0.75", "space_group": "P6_3/mcm", "property": "random alloy", "of": {"alloy": "Zr5(Pt1-xIrx)3", "x": 0.25}, "method": {"name": "r²SCAN on a special quasirandom cell of 64 atoms, at 0 K and without the entropy of mixing", "program": "The DFT code, and icet 4.0 for the arrangement", "known_error": "We have no test on such alloys, and in our tests on eight alloys of two metals, the mixing energy missed the measured or fitted one by 17 meV per atom on average, and by 48 in Cu–Au."}, "notes": ["Neither end member was found to have moments, and the cell was calculated without spin.", "The distances are means over each shared site's 11 nearest atoms.", "The formation energy is relative to ω-Zr (lower in r²SCAN than its usual form), fcc Ir and fcc Pt."], "values": {"mixing_energy_meV_per_atom": -9.4, "interaction_parameter_eV_per_shared_site": -0.134, "formation_energy_eV_per_atom": -0.891, "density_g_per_cm3": 10.87, "volume_Å3_per_atom": 19.85, "volume_above_vegards_law_percent": 0.5, "mean_nearest_neighbour_distances_Å": {"Zr–Pt": 2.91, "Zr–Ir": 2.88, "Pt–Pt": 3.2, "Pt–Ir": 3.38, "Ir–Ir": 3.14}}, "structure": {"cell": {"a": 8.126, "c": 5.553}, "sites": [["Zr", "4d", "1/3", "2/3", 0], ["Zr", "6g", 0.2426, 0, 0.25], [{"Pt": 0.75, "Ir": 0.25}, "6g", 0.6036, 0, 0.25]], "relaxed_in": "r²SCAN", "starting_structure": "one between the relaxed Zr5Pt3 and Zr5Ir3, both begun in the structure of Zr5Pt3, which is a calculated one from the Materials Project"}, "ground_state": {"method": "r²SCAN", "program": "dft", "energy_above_hull_meV_per_atom": 12}, "notes_on_the_results": {"notes": ["By a learned potential, Zr5Pt3 would distort in this structure and gain 2 meV per atom. Its energy and volume leave that out, while the alloy's cell was free to distort, so the mixing energy may be too low, and the departure from Vegard's law may be the distortion's.", "Among measured and predicted phases the hull is of Zr2Pt (I4/mcm), Zr2Ir (Pnma) and ZrPt (Cmcm), and lies 21 meV per atom below the end members in this structure, from which the mixing energy is taken.", "The mixing energy takes the end members on the cell's own k-points, and would be −8.7 meV per atom with them on their usual meshes. In our tests on small cells of metals, the k-points left errors of up to 4 meV per atom in the mixing energy.", "The structure is the supercell's average, in Zr5Pt3's symmetry, and the atoms lie up to 0.42 Å from its sites. A learned potential took the relaxation's first steps, and DFT finished it."]}, "run_times": {"this_property": ["r²SCAN single point, 11 runs (16 atoms): from 12 s (175 k-points, light settings) to 61 s (175 k-points, spin-polarised, light settings) on 4 vCPUs, summing to 4.9 min.", "r²SCAN single point, 7 runs (spin-polarised, light settings): from 15 s (16 atoms, 175 k-points) to 1.9 min (32 atoms, 100 k-points) on 16 vCPUs (AMD EPYC), summing to 3.8 min.", "r²SCAN relaxation, 2 runs (16 atoms): 13 s (175 k-points, 6 steps) and 17 s (324 k-points, 4 steps) on 16 vCPUs (AMD EPYC).", "r²SCAN single point with band energies (16 atoms, 200 k-points, bands at 78 k-points): 12 s on 16 vCPUs (AMD EPYC).", "r²SCAN single point with density of states (16 atoms, 96 k-points, 768-point k-mesh for the density of states): 9 s on 16 vCPUs (AMD EPYC).", "r²SCAN+SOC single point with density of states (16 atoms, 96 k-points, 768-point k-mesh for the density of states): 45 s on 16 vCPUs (AMD EPYC).", "The learned potential PET-MAD, first guess at the structure, which DFT may not use (16 atoms): 10 s on 4 vCPUs (AMD EPYC).", "r²SCAN single point, 15 runs (16 atoms): from 15 s (175 k-points, light settings) to 84 s (300 k-points) on 4 vCPUs (AMD EPYC), summing to 8.8 min.", "r²SCAN single point, 7 runs: from 10 s (16 atoms, 175 k-points, spin-polarised, light settings) to 3.7 min (64 atoms, 75 k-points) on 16 vCPUs (AMD EPYC), summing to 6.0 min.", "r²SCAN relaxation, 2 runs: 11 s (16 atoms, 175 k-points, 5 steps) and 4.9 min (64 atoms, 40 k-points, 6 steps) on 16 vCPUs (AMD EPYC).", "r²SCAN single point with band energies (16 atoms, 175 k-points, bands at 78 k-points): 16 s on 16 vCPUs (AMD EPYC).", "The learned potential PET-MAD, relaxations of the shaken end members, with the choice of their supercell (64 atoms): 44 s on 4 vCPUs (AMD EPYC).", "icet and the learned potential PET-MAD, search for a special quasirandom structure, and its relaxation to start DFT from (64 atoms): 72 s on 4 vCPUs (AMD EPYC).", "r²SCAN relaxation, unconverged (64 atoms, 40 k-points, 6 steps): 8.4 min on 16 vCPUs (AMD EPYC).", "Together these used 7.7 vCPU-hours.", "Of these, the runs added for a random alloy's supercell (methods run: r²SCAN, a learned potential) used 7.5 vCPU-hours.", "A calculation may also rest on runs that weren't added for it.", "Its runs, timed or not, include those on its pure end members."]}}